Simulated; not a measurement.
{"film": "MoSi2", "face": "tetragonal MoSi₂(112)", "precursor": "MoI4", "co_reactants": ["SiHCl3", "H2"], "about": "A calculated cycle of thermal atomic layer deposition (ALD), in growth on one face of the film itself, so it says nothing of nucleation on another material. Its values are calculated, and use a measurement only where they say so. The precursor and the process may never have been tried, and volatility wasn't calculated. * marks an adsorbed species, (g) a gas and (s) a solid. Formulas show which atoms are joined, and no multiple bonds.", "caveat": "In rev-vdW-DF2's tests of this slab with Cl, CO and an adatom, a finer k-mesh than the energies' moved an energy of adsorption by up to 0.02 eV (1.8%), a wider cell (where the site was the same) by 0.03 eV (2.3%), and more held layers by 0.09 eV (7.4%), where the percentages are of those energies' mean size. Its outer atoms shift off their symmetric places, in patterns that lie within 0.02 eV a cell of one another. The film is taken to be this form of the crystal, though it may grow in another, or be amorphous.", "series": ["Thermal ALD on tetragonal MoSi₂(112) with SiHCl3 and then H2, in which the metal's precursor changes", "Thermal ALD on tetragonal MoSi₂(112) from MoI4, in which the co-reactant changes", "Thermal ALD from MoI4 and SiHCl3 and then H2, in which the film or its face changes"], "conditions": "MoI4 at 10 Pa for 2 s, then SiHCl3 at 100 Pa for 10 s, then H2 at 100 Pa for 10 s, each followed by 5 s in vacuum.", "method": {"slab": "The slab was cut from the crystal at rev-vdW-DF2's lattice (a = 3.215, c = 7.867 Å), and is 8.3 Å thick, with its lowest 57% of atoms held and Si outermost. In rev-vdW-DF2 it had the lowest surface energy of 19 endings of 9 low-index faces that aren't polar, each in its smallest cell, at chemical potentials midway between those of the film's equilibria with its two neighbouring solids.", "dft": "Plane-wave PAW DFT in our DFT code. Each adsorbed fragment and each step was calculated alone on a slab about 11 to 14 Å wide. Learned potentials proposed poses and paths, and rev-vdW-DF2 gave the structures and the adsorbates' harmonic vibrations. r²SCAN+rVV10, optB88-vdW and RPBE are single points on those. optB88-vdW is close kin to rev-vdW-DF2, so their agreement shows little. RPBE has no dispersion, and can leave a molecule unbound on those structures, which acts as a false barrier to its landing, so its kinetics means little for bulky precursors.", "network": "The steps were listed by rule: the loss of each ligand, the scissions of small fragments, chosen transfers of H and of ligands, and the ways to volatile products. A step outside that list may be faster. A metal complex or silane that any of our cycles doses is taken only in the pose in which it lands, even where a step makes it on the face. Some have a form that is lower by 0.2 to about 2 eV, so such a step can be far too slow.", "rates": "Harmonic transition-state theory, on the adsorbates' own modes less a saddle's lowest, with those under 50 cm⁻¹ raised to that, and ideal gases with their full entropy. There's no tunnelling, and equivalent paths count once. Diffusion and a molecule's landing in its adsorbed state are assumed to have no barrier. An atom joins or leaves a solid, with no barrier, as a bare adatom. On a flat face a lone one usually lies well above the solid, so the last ligand may leave more easily at a real step or island. A metal atom can also do so with one of the face's O, as at a kink, and in a further run with one halogen. Either can give etching, which may or may not be real. Where DFT's layers of a compound film's own elements, or of Al or Zn, gather into islands, atoms also pass straight between those and the solids, which can speed etching as well as growth, though a step's values are a lone adatom's. Other atoms first have to leave theirs.", "simulation": "Our own mean-field rate equations, with 15 sites a nm² and nothing fitted to measurements, ran from the clean face for up to 100 cycles. Residues can go on building up for thousands, so even a growth that isn't marked as still changing may later fall, or stop. By-products never return, one with a metal, Si or B but no C or H leaves no faster than its vapour pressure in that functional allows (where it isn't also a reactant, and the calculated solids and 100 Pa of O2 can make it up; RPBE's is often many powers of ten above the others', and can give false etching), and the face keeps its structure. In a cycle, residues stay on top and block the face, and a solid that their chemical potentials favour is only noted. The precursor was also run by itself, on the steps that all its cycles on this face share, and once more with its metal's carbides, nitrides, oxides and phosphides free to grow and one atomic layer of the film within reach. Any carbon of its own can also become graphite, with no barrier, in a third such run, and in no other. In those three its own O, and its N except on a nitride, are crowded as its other fragments are. No other solid has a surface of its own, so the model can miss the growth of an oxide that ends a real window. The cycles ended sooner only where they repeated exactly, or were very slow to integrate. Any others are marked as still changing if their deposit varied by over 5% plus 0.005 atoms a nm² in the last 30, unless they swing. A swing's mean can depend on the time steps. The metal and each calculated compound of the film's two elements can grow, with no barrier to nucleation or to mixing, though a bare metal atom reaches a compound only through its pure solid, and one atomic layer of the earlier film can react in each cycle, or in the whole of a reactant's run by itself. Many windows rest on that depth. Si or B that nothing takes up stays adsorbed, so its dose limits itself by assumption. Bare foreign adatoms that are under 1e-20 a site name no solid, unless the face also holds islands of them, or bare carbon chains.", "crowding": "A fragment's binding weakens as in DFT's layers of it, or of one with the same two or more atoms other than H, and steeply beyond the densest, which a small cell can make too sharp for a large ligand. Any other, and NH3, is raised by the layer's spreading pressure times its van der Waals footprint, and if it's volatile by at most its binding. Any attraction in DFT's layers is left out, unless single atoms gather into islands. A gas with a calculated vapour pressure counts as volatile above 1e-4 Pa, a sharp switch that can itself start or stop the growth. Only this cycle's own layers lend their curves, so another cycle on this face may crowd the same fragment differently. A molecule that may lie on top of the layer takes almost no room, so one that evaporates slowly can pile up past a layer. A metal complex's saddle is raised as its reactants are, and any other by the mean of its two sides. There are no hydrogen bonds between unlike species, so NH3 and H2O are hindered too much. In 5678 of our rev-vdW-DF2 calculations of a fragment or a saddle in a layer of another, made after this rule was chosen, the mean rise was 0.52 eV, and 0.80 eV by this rule, whose mean error was 0.50 eV (77% of the rises' mean size). 40% of those layers were of O, CO, Cl or F, and 75% on pure metals. A full layer can jam, since a step's products need their whole size in it, which can give a false lack of growth. Growth can be very sensitive to those sizes: making one residue 7% smaller cut one cycle's a hundredfold, and giving fragments that differ only in H their own sizes, in place of one, moved some onsets by over 200 K, in several functionals alike. The model also assumes that H crowds only H, that bare metal atoms crowd only each other, that a co-reactant's own O, N, halogen, Si, B, Al or Zn species crowd only each other (but for O beside a halide or oxide precursor), and that all the rest crowd each other. In DFT's layers those groups do crowd each other. The assumption stands in for a real layer's defects and for reactions on top of it, so the groups' amounts can add up to more than a real face holds. One further run has a single group."}, "checks_against_measurements": ["This model missed our pass mark against published processes (70% of each outcome right, and temperatures within 50 K, better than guessing their median and 75% in order). So did an earlier version, whose cases guided its changes. It ran at its own doses, on flat faces, and is fitted to no case, but wasn't built blind to any. Growth counted, self-limited or not, at any temperature that the paper tried, unless one foreign solid stayed favoured. The figures are rev-vdW-DF2's. Its new cases are too few for a pass. Of 6 processes that grew the metal, it grew it in 3, but all of those are just old cases with one more dose. In 6 that grew an oxide or a nitride, it grew no metal, but nothing else either. For 7 precursors, its temperatures of decomposition were a mean 219 K from the published ones (42% of the absolute temperature; +162 K with its sign), or 120 K (23%; +40 K) if their carbon can become graphite, against 85 K for guessing their median. Many of the published ones are only upper bounds, and one is disputed. On the old cases, which are no test of the changes, it grew the metal in 19 of the 24 that did (RPBE in 4, and rev-vdW-DF2 in 2 if every adsorbate crowds every other), and wrongly in 3 of the 11 that didn't. It was off by 78 K (16%; +58 K) in 18 lowest reported temperatures of growth, against 47 K for guessing, and by 267 K (50%; +255 K) in 8 of decomposition, or 126 K (24%; +37 K) with graphite, against 86 K. Temperatures outside 50 to 650 °C count as those ends, and without graphite 9 of the 15 precursors didn't decompose below 650 °C. Most of the processes that grew the metal burn the ligands of Ru, Rh or Ir, and none confirms the model's growth from a chloride, or of a silicide or an aluminide.", "Against the tabulated enthalpies of 26 whole reactions of 12 precursors (halides, carbonyls and RuO₄), for each molecule of precursor, the mean absolute error was 1.57 eV (47% of the mean size) in rev-vdW-DF2, 1.59 (47%) in r²SCAN+rVV10, 1.94 (57%) in optB88-vdW and 1.76 (52%) in RPBE. Every one was too far uphill in every method, so the methods' spread doesn't show this error. VASP repeated three of them in all but RPBE, and was a further 0.05 to 0.36 eV uphill (2% to 13% of the error). In rev-vdW-DF2, 93 differences between them of over 0.3 eV (5.1 on average) were 15% off, and 95% had the right sign. So rev-vdW-DF2 missed our pass mark (0.5 eV and 15%). For 3 that burn two precursors' ligands, the mean absolute error was 5.53 eV (8.9% of the mean size) in rev-vdW-DF2, 4.46 (7.1%) in r²SCAN+rVV10, 5.67 (9.1%) in optB88-vdW and 4.88 (7.8%) in RPBE. So rev-vdW-DF2 missed our pass mark (the same).", "Against 15 barriers of small molecules on Ru, Rh, Ir and NiAl, derived from measurements (three are those of functionals that match molecular beams, one of them RPBE), the mean absolute error was 0.41 eV (46% of the mean size) in rev-vdW-DF2, 0.50 (55%) in r²SCAN+rVV10, 0.35 (39%) in optB88-vdW and 0.16 (18%) in RPBE. On average rev-vdW-DF2 put the 7 from the gas 0.56 eV (77%) too low, the 5 splittings on the surface 0.29 eV (31%) too low and the 3 recombinations 0.28 eV (22%) too high. In rev-vdW-DF2, 29 differences between them of over 0.2 eV (0.87 on average) were 58% off, and 86% had the right sign. So rev-vdW-DF2 missed our pass mark (0.2 eV and 25%, with differences under 50% off and 85% right in sign). RPBE met it. Trends between faces are barely tested. No measured case had a halogen, a precursor or a large ligand, or was on Mo or a silicide.", "Against 9 binding energies of H, O and small molecules on Ru, Rh and Ir, derived from measurements, the mean absolute error was 0.33 eV (29% of the mean size) in rev-vdW-DF2, 0.49 (43%) in r²SCAN+rVV10, 0.33 (29%) in optB88-vdW and 0.29 (25%) in RPBE. In rev-vdW-DF2, all of them were too strong. RPBE's error is mostly that of NH₃ and two alkanes, which it binds too weakly or not at all. In rev-vdW-DF2, 7 differences between them of over 0.2 eV (0.61 on average) were 25% off, and 100% had the right sign. So rev-vdW-DF2 missed our pass mark (0.2 eV and 25%, with differences under 50% off and 85% right in sign). Trends between faces are barely tested. No measured case had a halogen, a precursor or a large ligand, or was on Mo or a compound."], "this_network": {"fragments": 48, "steps": {"with a saddle": 62, "with no saddle on their lowest proposed path": 3, "with an estimated top": 3, "dropped, since a fragment of theirs falls apart by itself": 1}, "layers": 8}, "how_steps_are_given": "Each functional's list is the reaction energy and the barrier (electronic, in eV), and log10 of the rate constant per second at 200, 300 and 400 °C. All are for the bare face, and count from reactants that lie apart, so crowding changes them. A rate is the constant times each reactant's coverage, and a landing's is for one site at its dose's pressure. The bonds and the prefactor are rev-vdW-DF2's, and the prefactor goes with the electronic barrier at 300 °C. The lists of fastest steps rank only scissions, chosen transfers and desorption, and not additions or most other reverse steps, which may be faster.", "cycle": {"simulation": "rev-vdW-DF2's at 300 °C", "outcome": "unlimited growth, off the film's composition, with solid MoI2 favoured", "its last cycle's balance for each Mo atom, to two figures, without traces but with side reactions, which an endless supply of gas can make huge": "MoI4(g) + 0.36 H2(g) → 0.99 Mo(s) + 0.062 HCl(g) + 0.69 HI(g) + 3.2 I(g)", "route": "One closed route along that cycle's net flows, for one unit of Mo. Others run beside it, so its net reaction needn't be the balance. By rev-vdW-DF2's free energies, about 1e-4 Pa of each by-product would stop it, and the model lets none build up. On balance this route takes up no SiHCl3 and H2.", "net": {"reaction": "MoI4(g) → Mo(s) + 4 I(g)", "electronic energy, and free energy at 200, 300 and 400 °C with each gas at 1 bar, in eV": {"rev-vdW-DF2": [5.45, 4.1, 3.81, 3.53], "r²SCAN+rVV10": [5.72, 4.37, 4.09, 3.8], "optB88-vdW": [5.58, 4.23, 3.94, 3.66], "RPBE": [5.27, 3.92, 3.63, 3.35]}, "agreement": "The functionals agree on the sign at 300 °C, where they differ by up to 0.46 eV, or 12% of its mean size.", "by_other_methods": {"about": "Enthalpy at 298 K, partly from measurement. The gases and the solid's free atoms are in each method, in Gaussians, with rev-vdW-DF2's vibrations. The atoms condense by their elements' measured enthalpies of sublimation (CRC Handbook, 2000), and a compound forms from its elements in rev-vdW-DF2. It has no spin–orbit coupling, whose lowering of a heavy atom would put deposition further downhill. No rate or simulation uses it. Against the tabulated enthalpies of 12 reductions of gaseous halides and oxides by H₂, the mean absolute error was 0.46 eV (20% of the mean size) in ωB97M-V, 0.55 (23%) in ωB97M(2) and 0.35 (15%) in CCSD(T). So ωB97M-V missed our pass mark (0.5 eV and 15%). On the 26 reactions by which the slabs' methods were checked, the mean absolute error was 0.72 eV (21% of the mean size) in ωB97M-V, 0.85 (25%) in ωB97M(2) and 0.32 (9.4%) in CCSD(T). On the 3 that burn ligands, the mean absolute error was 1.68 eV (2.7% of the mean size) in ωB97M-V, 1.68 (2.7%) in ωB97M(2) and 0.32 (2.1%) in CCSD(T) (on the 1 that gave a value). No scored case had Rh or Ir.", "enthalpy_at_25_°C_eV": {"CCSD(T)": 4.51, "ωB97M-V": 3.81, "ωB97M(2)": 4.85}}}, "doses": [{"dose": "MoI4", "sum": "MoI4(g) → Mo(s) + 4 I(g)", "steps": [{"step": "MoI4(g) → MoI4*", "rev-vdW-DF2": [-3.43, 0.0, 3.5, 3.5, 3.4], "r²SCAN+rVV10": [-3.49, 0.0, 3.5, 3.5, 3.4], "optB88-vdW": [-3.39, 0.0, 3.5, 3.5, 3.4], "RPBE": [-1.66, 0.0, 3.5, 3.5, 3.4]}, {"step": "MoI4* → MoI3* + I*, with no saddle by assumption", "note": "Many starts of MoI4* fell apart as they relaxed on the learned potential PET-MAD, so the simulation lets it split and rejoin with no saddle, beside any path that has one. DFT didn't test that.", "reaction_energy_eV": {"rev-vdW-DF2": -1.92, "r²SCAN+rVV10": -1.95, "optB88-vdW": -1.79, "RPBE": -2.13}}, {"step": "MoI3* → MoI2* + I*", "rev-vdW-DF2": [-0.24, 0.01, 12.0, 12.1, 12.1], "r²SCAN+rVV10": [-0.33, 0.0, 12.1, 12.1, 12.2], "optB88-vdW": [-0.26, 0.0, 12.1, 12.1, 12.1], "RPBE": [-0.44, 0.0, 12.5, 12.4, 12.4], "bonds_at_the_saddle": "Mo–I 3.39 Å", "log10_prefactor": 12.2}, {"step": "MoI2* → MoI* + I*", "rev-vdW-DF2": [0.14, 0.37, 8.5, 9.1, 9.6], "r²SCAN+rVV10": [0.21, 0.45, 7.6, 8.4, 9.0], "optB88-vdW": [0.09, 0.35, 8.7, 9.3, 9.8], "RPBE": [-0.04, 0.32, 9.0, 9.6, 10.0], "bonds_at_the_saddle": "Mo–I 3.79 Å", "log10_prefactor": 12.4}, {"step": "MoI* → Mo* + I*", "rev-vdW-DF2": [0.73, 0.79, 4.0, 5.4, 6.5], "r²SCAN+rVV10": [0.76, 0.85, 3.3, 4.9, 6.0], "optB88-vdW": [0.73, 0.79, 3.9, 5.4, 6.4], "RPBE": [0.73, 0.82, 3.7, 5.2, 6.2], "bonds_at_the_saddle": "Mo–I 3.88 Å", "log10_prefactor": 12.4}, {"step": "I* → I(g)", "times": "4", "rev-vdW-DF2": [2.72, 2.72, -14.5, -9.6, -6.1], "r²SCAN+rVV10": [2.79, 2.79, -15.4, -10.2, -6.7], "optB88-vdW": [2.73, 2.73, -14.7, -9.7, -6.2], "RPBE": [2.32, 2.32, -10.3, -6.1, -3.2], "log10_prefactor": 14.3}, {"step": "Mo* → Mo(s)", "reaction_energy_eV": {"rev-vdW-DF2": -0.7, "r²SCAN+rVV10": -0.64, "optB88-vdW": -0.71, "RPBE": -0.48}}]}]}, "competing_reactions": {"fastest_steps_of_each_reactant_and_ligand": {"MoI4*": [{"step": "MoI4* → MoI3* + I*", "note": "Its lowest proposed path had no saddle. Any further barrier is the height of a pose on that path over the lowest one. In DFT further bonds parted beyond its top.", "rev-vdW-DF2": [-1.92, 0.0, 12.3, 12.3, 12.3], "r²SCAN+rVV10": [-1.95, 0.17, 10.4, 10.7, 10.9], "optB88-vdW": [-1.79, 0.0, 12.1, 12.1, 12.1], "RPBE": [-2.13, 0.06, 11.5, 11.6, 11.7], "log10_prefactor": 12.3}, {"step": "MoI4* + Si* → MoI3* + SiI*", "rev-vdW-DF2": [-1.37, 0.9, 2.7, 4.4, 5.6], "r²SCAN+rVV10": [-1.42, 1.22, -0.7, 1.6, 3.2], "optB88-vdW": [-1.22, 0.9, 2.7, 4.4, 5.6], "RPBE": [-1.55, 0.94, 2.3, 4.1, 5.3], "bonds_at_the_saddle": "Mo–I 5.22 Å, I–Si 2.71 Å", "log10_prefactor": 12.3}, {"step": "MoI4* + SiCl3* → MoI3* + SiCl3I*", "note": "Its top isn't a converged saddle, but is held where a learned potential's was.", "rev-vdW-DF2": [-0.33, 0.3, 2.4, 3.9], "r²SCAN+rVV10": [-0.25, 1.19, -0.3, 2.0, 3.5], "optB88-vdW": [-0.2, 1.09, 0.8, 2.9, 4.3], "RPBE": [-0.59, 1.55, -4.0, -1.1, 0.9], "log10_prefactor": 12.5}, {"step": "MoI4* → MoI4(g)", "rev-vdW-DF2": [3.43, 3.43, -17.4, -11.3, -6.9], "r²SCAN+rVV10": [3.49, 3.49, -18.0, -11.7, -7.3], "optB88-vdW": [3.39, 3.39, -17.0, -10.9, -6.6], "RPBE": [1.66, 1.66, 1.4, 4.3, 6.3], "log10_prefactor": 18.9}], "SiHCl3*": [{"step": "SiHCl3* → SiHCl3(g)", "rev-vdW-DF2": [0.4, 0.4, 12.3, 12.8, 13.1], "r²SCAN+rVV10": [0.41, 0.41, 12.2, 12.7, 13.1], "optB88-vdW": [0.5, 0.5, 11.2, 11.9, 12.4], "RPBE": [-0.22, 0.0, 13.0, 13.1, 13.1], "log10_prefactor": 16.3}, {"step": "SiHCl3* → SiCl3* + H*", "rev-vdW-DF2": [-1.22, 0.5, 7.3, 8.1, 8.7], "r²SCAN+rVV10": [-1.36, 0.59, 6.3, 7.3, 8.0], "optB88-vdW": [-1.21, 0.55, 6.8, 7.7, 8.3], "RPBE": [-1.19, 0.67, 5.4, 6.6, 7.4], "bonds_at_the_saddle": "Si–H 1.60 Å", "log10_prefactor": 12.5}, {"step": "SiHCl3* → SiHCl2* + Cl*", "rev-vdW-DF2": [-1.3, 0.56, 6.7, 7.7, 8.3], "r²SCAN+rVV10": [-1.4, 0.69, 5.3, 6.5, 7.4], "optB88-vdW": [-1.29, 0.65, 5.8, 6.9, 7.7], "RPBE": [-1.25, 0.81, 4.0, 5.5, 6.5], "bonds_at_the_saddle": "Cl–Si 2.26 Å", "log10_prefactor": 12.6}], "H2*": [{"step": "H2* → H2(g)", "rev-vdW-DF2": [0.06, 0.06, 11.5, 11.4, 11.4], "r²SCAN+rVV10": [0.06, 0.06, 11.5, 11.5, 11.4], "optB88-vdW": [0.08, 0.08, 11.3, 11.3, 11.2], "RPBE": [-0.02, 0.0, 12.3, 12.1, 12.0], "log10_prefactor": 12.0}, {"step": "H2* → 2 H*", "rev-vdW-DF2": [-0.98, 0.7, 3.0, 4.2, 4.9], "r²SCAN+rVV10": [-1.19, 0.66, 3.4, 4.5, 5.2], "optB88-vdW": [-1.0, 0.76, 2.4, 3.6, 4.5], "RPBE": [-0.97, 0.78, 2.2, 3.4, 4.3], "bonds_at_the_saddle": "H–H 0.95 Å", "log10_prefactor": 10.3}, {"step": "H2* + I* → HI* + H*", "rev-vdW-DF2": [0.8, 0.88, 1.0, 2.4, 3.4], "r²SCAN+rVV10": [0.79, 0.85, 1.3, 2.7, 3.6], "optB88-vdW": [0.82, 0.94, 0.4, 1.9, 3.0], "RPBE": [0.86, 0.98, 0.0, 1.6, 2.7], "bonds_at_the_saddle": "H–H 1.10 Å, H–I 1.83 Å", "log10_prefactor": 10.2}]}, "the_precursor_alone": {"about": "One dose and purge of the precursor on the clean face at 400 °C, in rev-vdW-DF2's simulation.", "gases_given_off_less_taken_up_per_nm2": {"I(g)": 46, "MoI4(g)": -23, "SiI4(g)": 10, "I2(g)": 0.096}, "left_on_each_nm2": {"MoI2*": 2.5, "MoI*": 0.46, "MoI3*": 0.23}, "one_of_its_routes": "MoI4(g) → Mo(s) + 4 I(g)", "steps": [{"step": "MoI4(g) → MoI4*", "values": "as above"}, {"step": "MoI4* → MoI3* + I*, with no saddle by assumption", "values": "as above"}, {"step": "MoI3* → MoI2* + I*", "values": "as above"}, {"step": "MoI2* → MoI* + I*", "values": "as above"}, {"step": "MoI* → Mo* + I*", "values": "as above"}, {"step": "I* → I(g)", "times": "4", "values": "as above"}, {"step": "Mo* → Mo(s)", "values": "as above"}]}, "by_thermodynamics": {"about": "Each reactant's most favourable overall reaction by itself or with the film, whatever its rate, among the calculated solids and this network's gases, by rev-vdW-DF2's free energy at 300 °C.", "MoI4": {"reaction": "8/7 MoSi2(s) + MoI4(g) → 3/7 Mo5Si3(s) + SiI4(g)", "electronic energy, and free energy at 200, 300 and 400 °C with each gas at 1 bar, in eV": {"rev-vdW-DF2": [-1.22, -1.12, -1.11, -1.08], "r²SCAN+rVV10": [-0.94, -0.85, -0.83, -0.81], "optB88-vdW": [-1.18, -1.09, -1.07, -1.05], "RPBE": [-0.91, -0.82, -0.8, -0.78]}, "agreement": "The functionals agree on the sign at 300 °C, where they differ by up to 0.31 eV, or 33% of its mean size."}, "SiHCl3": {"reaction": "SiHCl3(g) → 1/4 Si(s) + 3/4 SiCl4(g) + 1/2 H2(g)", "electronic energy, and free energy at 200, 300 and 400 °C with each gas at 1 bar, in eV": {"rev-vdW-DF2": [-0.01, -0.08, -0.09, -0.1], "r²SCAN+rVV10": [0.0, -0.07, -0.08, -0.09], "optB88-vdW": [0.0, -0.06, -0.07, -0.09], "RPBE": [0.08, 0.01, 0.0, -0.01]}, "agreement": "The functionals disagree on the sign at 300 °C, where they differ by up to 0.09 eV."}, "H2": "none"}, "decomposition_in_the_gas": {"method": "Single points in Gaussian bases in our DFT code, on PBE0-D3(BJ) structures, for the single steps that a search with the learned potential OrbMol-v2 found likeliest. Saddles have transition-state theory's rates, and bonds that break without one a ceiling, from rejoining at every collision. The rates are for 10 Pa of the vapour in 100 Pa of N2, and are forward ones alone, so less is lost where the products rejoin. Surfaces, chains and routes of several steps aren't counted, and can be far faster. Against 5 measured rates of silanes' and aluminium alkyls' eliminations at high pressure, the rates were off by a mean factor of 18.1 in ωB97M-V, 19.8 in PBE0-D3(BJ) and 86.0 in r²SCAN-D4. As free-energy barriers, in ωB97M-V, 8 differences between them of over 0.2 eV (0.68 on average) were 29% off, and 100% had the right sign. So ωB97M-V missed our pass mark (tenfold, with differences under 50% off and 85% right in sign). No transition metal's rate was checked, nor the slowing at low pressure. These rates aren't in the simulation.", "MoI4": {"fastest_at_400_°C": "MoI4 → MoI3 + I", "doubts": ["Some of these results are doubtful; see the notes after them."], "log10 of a ceiling on the calculated channels' forward rate per second at 200, 300 and 400 °C": {"ωB97M-V": [-5.8, -2.7, -0.6], "PBE0-D3(BJ)": [-8.7, -5.0, -2.5], "r²SCAN-D4": [-10.2, -6.2, -3.5], "ωB97M(2)": [-9.8, -5.8, -3.2], "CCSD(T)": [-8.4, -4.8, -2.3]}, "notes_on_the_results": {"doubts": ["ωB97M-V's energy of MoI4 → MoI3 + I is 27 kJ/mol below CCSD(T)'s 251 (both electronic), so the main value is unsure."]}}, "SiHCl3": {"fastest_at_400_°C": "SiHCl3 → SiCl2 + HCl", "log10 of the calculated channels' forward rate per second at 200, 300 and 400 °C": {"ωB97M-V": [-18.0, -12.5, -8.6], "PBE0-D3(BJ)": [-16.2, -11.0, -7.4], "r²SCAN-D4": [-15.6, -10.5, -7.0], "ωB97M(2)": [-18.8, -13.1, -9.2], "CCSD(T)": [-18.4, -12.8, -8.9]}}, "H2": {"fastest_at_400_°C": "H2 → 2 H", "log10 of a ceiling on the calculated channels' forward rate per second at 200, 300 and 400 °C": {"ωB97M-V": [-39.8, -31.6, -25.8], "PBE0-D3(BJ)": [-38.0, -30.1, -24.5], "r²SCAN-D4": [-39.4, -31.3, -25.6], "ωB97M(2)": [-39.8, -31.6, -25.8], "CCSD(T)": [-40.2, -31.9, -26.1]}}}}, "simulated_growth": {"about": "Simulated every 25 °C. Growth is the metal's atoms a nm² in the last cycle, and counts from 0.15. It's unlimited, as in chemical vapour deposition, if it's over 30 or if a dose of the precursor by itself still deposits over a quarter as much after 200 to 1,900 s of it, on the shared steps, which lack any traps or routes that this cycle's add. That deposit may then still be changing, by tenfold or more. What one reactant deposits otherwise is named at about that share, and etching is a net loss of the metal. Such rates assume an endless supply of gas. Self-limited growth needn't be saturated, since the cycle may clear the residues that stop a reactant by itself. A window is where growth is self-limited, the metal's share of the deposit is within 9 at.% of the film's, the precursor doesn't go on depositing with its residues, and no foreign solid is named. One is named only if it's favoured at the end of every dose (in unlimited growth, of the precursor's), among the elements and the incomplete set of compounds, nearly all binary, that were calculated. The face also has to hold over one atom a nm² of each of its foreign elements, even if only in whole ligands, so a solid may be favoured within a window too. Of several, the one that gains most for each of its atoms is named, though another may be more stable. All four functionals put every checked deposition from a halide, a carbonyl or RuO4 too far uphill, by about half of its enthalpy's mean size, so a lack of growth, or etching, may be false even where they agree.", "doubt": "Any metal from the precursor by itself grows at this compound face's rates, though it would soon cover the face, so such growth may be false. MoI3 leaves as fast as its vapour pressure in the model allows at 425 °C in r²SCAN+rVV10. That rate is an upper bound, and the pressure can be several powers of ten off, so any etching, onset or end of growth there is unsure. In rev-vdW-DF2 MoI4's dose is over 10,000 times its vapour pressure at 50 to 75 °C, so it would probably just condense there. The model doesn't let it, so any growth there may be false.", "rev-vdW-DF2": {"outcomes": {"50 °C": "no growth of MoSi2, with solid MoI2 favoured", "75 °C": "no growth of MoSi2", "100 to 225 °C": "no growth of MoSi2, with solid MoI2 favoured", "250 to 275 °C": "no growth of MoSi2", "300 to 525 °C": "unlimited growth, off the film's composition, with solid MoI2 favoured", "550 to 650 °C": "unlimited growth, off the film's composition"}, "°C": [100, 150, 200, 250, 300, 350, 400], "Mo in a cycle": [0.011, 0.0063, 0, 0.029, 0.28, 2.0, 12], "Si in a cycle": [-0.01, 0, 0, 0, 0, 0.011, 0.096], "Mo from the precursor alone": [0.0055, 0, 0, 0.016, 0.22, 1.9, 12], "still_changing_in_the_last_cycle": "150 to 200 °C", "at_275_°C_where_the_cycles_give_no_growth": {"left_on_each_nm2": {"MoCl*": 3.8, "MoI2*": 1.8, "H*": 1.4, "MoI3*": 1.0}, "most_limiting_step": "I* → I(g), in the dose and purge of MoI4. Its barrier on the bare face is 2.72 eV. Made ten times faster both ways, it raises the growth a few cycles later from 0.098 to 0.68, the most of 6 tried that pile up no residue. Over the last 20 of 200 more cycles the mean growth is 0.67 with that haste, and 0.097 without."}}, "r²SCAN+rVV10": {"outcomes": {"50 °C": "no growth of MoSi2, with solid MoI2 favoured", "75 to 100 °C": "no growth of MoSi2", "125 to 200 °C": "no growth of MoSi2, with solid MoI2 favoured", "225 to 300 °C": "no growth of MoSi2", "325 to 500 °C": "unlimited growth, off the film's composition, with solid MoI2 favoured", "525 to 650 °C": "unlimited growth, off the film's composition"}, "°C": [100, 150, 200, 250, 300, 350, 400], "Mo in a cycle": [0.014, 0, -0.014, 0, 0.06, 0.52, 3.5], "Si in a cycle": [-0.014, 0, -0.0057, 0, 0, 0, 0.0073], "Mo from the precursor alone": [0.0076, 0, 0, 0, 0.053, 0.51, 3.5], "still_changing_in_the_last_cycle": "175 to 275 °C", "at_300_°C_where_the_cycles_give_no_growth": {"left_on_each_nm2": {"MoCl*": 4.3, "MoI2*": 3.0, "H*": 1.9, "MoCl2*": 0.63}, "most_limiting_step": "I* → I(g), in the dose and purge of MoI4. Its barrier on the bare face is 2.79 eV. Made ten times faster both ways, it raises the growth a few cycles later from 0.059 to 0.54, the most of 4 tried that pile up no residue. Over the last 20 of 200 more cycles the mean growth is 0.53 with that haste, and 0.059 without."}}, "optB88-vdW": {"°C": [100, 150, 200, 250, 300, 350, 400], "Mo in a cycle": [0.0058, 0.015, 0, 0.015, 0.14, 1.1, 6.8], "Si in a cycle": [-0.0057, -0.0054, 0, 0, 0, 0, 0.029], "Mo from the precursor alone": [0.0094, 0, 0.0091, 0.0077, 0.11, 1.0, 6.5], "still_changing_in_the_last_cycle": "100 to 200 and 300 °C", "earlier_cycles_that_did_grow_where_the_last_doesn't,_if_ten_or_more": {"300 °C": 88}, "at_300_°C_where_the_cycles_give_no_growth": {"left_on_each_nm2": {"MoCl*": 3.9, "MoI2*": 2.1, "H*": 1.4, "Cl*": 0.93}, "most_limiting_step": "I* → I(g), in the dose and purge of MoI4. Its barrier on the bare face is 2.73 eV. Made ten times faster both ways, it raises the growth a few cycles later from 0.14 to 1.1, the most of 5 tried that pile up no residue. Over the last 20 of 200 more cycles the mean growth is 1.1 with that haste, and 0.14 without."}}, "RPBE": {"outcomes": {"50 to 250 °C": "no growth of MoSi2", "275 to 650 °C": "unlimited growth, off the film's composition"}, "°C": [100, 150, 200, 250, 300, 350, 400], "Mo in a cycle": [0, 0.0074, 0, 0.068, 0.33, 0.9, 2.5], "Si in a cycle": [0, -0.009, 0, 0, 0, 0, 0], "Mo from the precursor alone": [0, 0.013, 0, 0.055, 0.33, 0.9, 2.5], "still_changing_in_the_last_cycle": "150 °C", "earlier_cycles_that_did_grow_where_the_last_doesn't,_if_ten_or_more": {"100 °C": 21}, "at_250_°C_where_the_cycles_give_no_growth": {"left_on_each_nm2": {"MoI*": 4.9, "H*": 1.2, "MoI2*": 0.24}, "most_limiting_step": "I* → I(g), in the dose and purge of MoI4. Its barrier on the bare face is 2.32 eV. Made ten times faster both ways, it raises the growth a few cycles later from 0.068 to 0.26, the most of 4 tried that pile up no residue. Over the last 20 of 200 more cycles the mean growth is 0.26 with that haste, and 0.068 without."}}, "rev-vdW-DF2, if every adsorbate crowds every other": {"50 to 125 °C": "no growth of MoSi2, with solid MoI2 favoured", "150 to 275 °C": "no growth of MoSi2", "300 to 525 °C": "unlimited growth, off the film's composition, with solid MoI2 favoured", "550 to 650 °C": "unlimited growth, off the film's composition"}, "rev-vdW-DF2, if a metal atom can join or leave the film with one halogen, as at a kink": {"50 to 225 °C": "no growth of MoSi2, with solid MoI2 favoured", "250 to 275 °C": "no growth of MoSi2", "300 to 525 °C": "unlimited growth, off the film's composition, with solid MoI2 favoured", "550 to 650 °C": "unlimited growth, off the film's composition"}}, "one_simulated_cycle": {"about": "Cycle 100 of rev-vdW-DF2's simulation at 300 °C, on each nm². Only the largest amounts are given.", "doses": [{"dose": "MoI4", "gases_given_off_less_taken_up": {"I(g)": 0.86, "MoI4(g)": -0.29, "HI(g)": 0.1, "H2(g)": 0.084}, "left_after_its_purge": {"MoCl*": 3.8, "MoI2*": 1.7, "MoI3*": 1.1, "H*": 0.84, "Cl*": 0.76, "MoCl2*": 0.47}, "change_in_solids": {"Mo(s)": 0.42}}, {"dose": "SiHCl3", "gases_given_off_less_taken_up": {"H2(g)": 0.068, "I(g)": 0.039, "HI(g)": 0.024, "SiHCl3(g)": -0.0081, "SiClI3(g)": 0.0051}, "left_after_its_purge": {"MoCl*": 3.8, "MoI2*": 1.9, "MoI3*": 0.88, "Cl*": 0.75, "H*": 0.69, "MoCl2*": 0.49}, "change_in_solids": {"Mo(s)": -0.076}}, {"dose": "H2", "gases_given_off_less_taken_up": {"H2(g)": -0.25, "HI(g)": 0.067, "I(g)": 0.017, "HCl(g)": 0.012}, "left_after_its_purge": {"MoCl*": 3.8, "MoI2*": 2.2, "H*": 1.1, "Cl*": 0.76, "MoI3*": 0.69, "MoCl2*": 0.47}, "change_in_solids": {"Mo(s)": -0.062}}]}, "simulated_window_up_to_400_°C": {"rev-vdW-DF2": "none", "r²SCAN+rVV10": "none", "optB88-vdW": "none", "RPBE": "none", "agreement": "No functional has one.", "rev-vdW-DF2, if every adsorbate crowds every other": "none", "rev-vdW-DF2, if a metal atom can join or leave the film with one halogen, as at a kink": "none"}}